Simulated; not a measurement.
{"formula": "ScRu2Al2", "space_group": "P4/mbm", "property": "electric field gradients and quadrupole couplings", "method": {"name": "r²SCAN", "program": "dft", "known_error": "In our tests on 74 crystals, 83 quadrupole couplings of various elements lay typically 10% from the measured ones, and within 25% four times in five, though small ones can be far off."}, "notes": ["The gradients are for atoms at rest. Vzz is the tensor's principal value of largest size. A coupling is the size of eQVzz/h, for the isotope's tabulated quadrupole moment Q (Stone, IAEA, INDC(NDS)-0833, 2021)."], "caution": "Some of these results are doubtful; see the notes after them.", "structure": {"cell": {"a": 7.111, "c": 2.994}, "sites": [["Sc", "2a", 0, 0, 0], ["Ru", "4h", 0.1674, 0.6674, 0.5], ["Al", "4g", 0.3721, 0.8721, 0]], "relaxed_in": "r²SCAN", "starting_structure": "a calculated one from the Alexandria database"}, "values": {"sites": {"Sc": {"Vzz_1e21_V_per_m2": 2.7, "asymmetry": 0.0, "isotope": "45Sc", "quadrupole_coupling_size_MHz": 14.4, "highest_NQR_line_MHz": 3.08}, "Ru": {"Vzz_1e21_V_per_m2": -11.0, "asymmetry": 0.0, "isotope": "101Ru", "quadrupole_coupling_size_MHz": 122, "highest_NQR_line_MHz": 36.7}, "Al": {"Vzz_1e21_V_per_m2": -1.16, "asymmetry": 0.58, "Vzz_axis": "at right angles to c (towards a neighbouring Al)", "isotope": "27Al", "quadrupole_coupling_size_MHz": 4.11, "highest_NQR_line_MHz": 1.16}}}, "ground_state": {"method": "r²SCAN", "program": "dft", "energy_above_hull_meV_per_atom": 59, "magnetic_order": "none"}, "notes_on_the_results": {"notes": ["By Löwdin's projections, Al's p orbital along the axis of Vzz holds 0.77 electrons, and the two across it 0.75 each on average. These counts move charge from anions to cations, so they compare only between sites with like neighbours, and to about 0.03 electron. In our tests an imbalance of under 0.2 electron followed the gradient poorly.", "At Sc and Ru, a coarser mesh of k-points may change the gradient by up to a quarter, or by 0.04 × 10²¹ V/m² where it is small."]}, "run_times": {"this_property": ["r²SCAN single point with electric field gradients (10 atoms, 2,432 k-points): 12 s on 16 vCPUs (AMD EPYC).", "r²SCAN single point with electric field gradients (10 atoms, 1,274 k-points): 17 s on 4 vCPUs (AMD EPYC).", "r²SCAN single point (10 atoms, 550 k-points): 13 s on 4 vCPUs (AMD EPYC).", "Together these used 5.2 vCPU-minutes."]}}